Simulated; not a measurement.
{"formula": "Nb(S2)(P2S6)", "space_group": "Cmce", "property": "spin–orbit splittings at the band edges", "method": {"name": "r²SCAN with spin–orbit coupling", "program": "dft", "known_error": "In our tests on 11 semiconductors with no atom heavier than tellurium, r²SCAN's split-off energies were typically 5% under the measured ones (in Carrier and Wei, arXiv:cond-mat/0403409), while its gaps are usually too narrow, and its spin splittings have had only one test against measurement (Sakano et al., arXiv:1205.3005)."}, "notes": ["The bands, and so the gap, were made self-consistent with spin–orbit coupling, with no atom moved.", "The crystal has an inversion, which with time reversal keeps every level twofold, so no band's spins are split.", "Coordinates of k are in the reciprocal axes of the conventional cell.", "The remaining notes are on the crystal's structure and ground state.", "A real form can lie above another if it is made at high pressure or temperature. DFT can also misrank two forms, as r²SCAN puts rutile above anatase, and hcp Co above bcc.", "The gap in r²SCAN+rVV10 is typically 20 to 30% too narrow, by our tests."], "values": {"r²SCAN_gap_without_the_coupling_eV": 1.56, "r²SCAN_gap_with_the_coupling_eV": 1.56, "valence_top_at": "near k = (0, 0.33, 0)", "conduction_bottom_at": "zone-boundary point k = (1, 0, 0)", "valence_spin_splitting_meV": 0, "valence_spin_splitting_coefficient_α_eV_Å": 0, "conduction_spin_splitting_meV": 0, "conduction_spin_splitting_coefficient_α_eV_Å": 0}, "structure": {"cell": {"a": 20.206, "b": 11.619, "c": 9.576}, "sites": [["Nb", "8d", 0.0705, 0, 0], ["P", "16g", 0.1889, 0.1862, 0.0162], ["S", "8f", 0, 0.014, 0.7845], ["S", "8f", 0, 0.143, 0.1253], ["S", "16g", 0.113, 0.1896, 0.8822], ["S", "16g", 0.1668, 0.0754, 0.1673], ["S", "16g", 0.2178, 0.1476, 0.5778]], "relaxed_in": "r²SCAN+rVV10", "starting_structure": "a measured one from the Crystallography Open Database"}, "ground_state": {"method": "r²SCAN+rVV10", "program": "dft", "energy_above_hull_meV_per_atom": 10, "magnetic_order": "none"}, "notes_on_the_results": {"notes": ["Without the coupling, neither edge is a threefold level that lies clear of the other bands, so no split-off energy is given.", "The remaining notes are on the crystal's structure and ground state.", "The crystal lies 10 meV per atom above another structure of this formula, a measured one (COD 1536801) in space group P-4n2."]}, "run_times": {"this_property": ["r²SCAN single point (44 atoms, 8 k-points): 20 s on 4 vCPUs (Intel Xeon 6975P-C).", "r²SCAN single point (44 atoms, 32 k-points): 16 s on 16 vCPUs (AMD EPYC).", "r²SCAN single point with band energies, 2 runs (44 atoms, 8 k-points): 16 s (bands at 15 k-points) and 29 s (bands at 30 k-points) on 16 vCPUs (AMD EPYC).", "r²SCAN+SOC single point with band energies (44 atoms, 8 k-points, with a search for the band edges over many further k-points): 43 s on 16 vCPUs (AMD EPYC).", "Together these used 29 vCPU-minutes."]}}